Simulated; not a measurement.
{"formula": "Dy2OS2", "space_group": "P2_1/c", "property": "point defect", "of": {"defect": "O vacancy"}, "method": {"name": "r²SCAN supercell at one k-point, searched from several starting structures in PBEsol, corrected for its size, and set against HSE06's band edges", "program": "VASP 6.6.1, with our DFT code for the band edges and the permittivity, and pydefect 0.10.1 for the correction", "known_error": "Seven anion vacancies' levels were 0.6 eV from measured ones on average; formation energies were 0.5 eV off for Schottky and Frenkel pairs, nearly all in halides, and a like calculation of neutral oxygen vacancies was 0.8 eV off."}, "notes": ["Charges from +2 to 0 were calculated, in a supercell of 60 atoms whose images lie 9.7 Å apart. There, at one mean-value k-point, away from Γ, VASP relaxed six defect structures with PBEsol, and then, with r²SCAN, the best at each charge that the defect held. A relaxation stops, often at its first step in the second functional, once it is predicted to gain under 4 meV more in the first or 8 meV in the second, and that gain is counted. One that runs out of steps may have up to 50 meV left. The size correction (after Kumagai and Oba) uses a static permittivity of 15.8 to 16.8 by axis.", "Aligned by the mean electrostatic potential, HSE06's valence-band top lies 0.41 eV below r²SCAN's, and its conduction-band bottom 0.18 eV above r²SCAN's, whose gap is 2.96 eV with the supercell's settings. The 4f electrons of Dy are held in the core, so any band edge, level or trapping that they would bring is left out. Unless it is said below, a deep level stays put while those edges move, so its depth changes by that edge's shift.", "The remaining notes are on the crystal's structure and ground state.", "Dy is calculated as trivalent, with its 4f electrons held in the core, so their moment and levels are left out. Its PAW file is pslibrary's, regenerated with an added f projector that was set by agreement with VASP.", "The gap in r²SCAN is usually too narrow, but the 4f levels that are left out, above all Pr's and Tb's, can really lie inside a wide gap, and make the real one narrower still."], "caution": "Some of these results are doubtful; see the notes after them.", "values": {"host_band_gap_eV": 3.54, "stable_charges": [2, 1, 0], "further_charges_may_be_stable": true, "transition_levels": [{"charges": "+2/+1", "above_valence_band_eV": 1.76, "below_conduction_band_eV": 1.78}, {"charges": "+1/0", "above_valence_band_eV": 2.62, "below_conduction_band_eV": 0.93}], "formation_energy_with_fermi_level_at_valence_band_top_eV": {"+2": -2.83, "+1": -1.07, "0": 1.55}, "formation_energy_with_fermi_level_in_mid_gap_eV": 0.71, "growth_for_these_energies": {"favours_the_defect": "most", "chemical_potentials_from_elements_at_0_K_eV": {"O": -5.49}, "in_equilibrium_with": ["the phases into which the crystal would decompose, in its place", "solid Dy₂O₂S from the Materials Project", "solid Dy₂S₃ (structure by analogy)", "solid Dy₅S₇ from the Materials Project"]}, "opposite_growth": {"chemical_potentials_from_elements_at_0_K_eV": {"O": -2.91}, "in_equilibrium_with": ["the phases into which the crystal would decompose, in its place", "solid Dy₂O₂S from the Materials Project", "solid Dy₂S₃ (structure by analogy)", "solid Dy₆S₁₁ (structure by analogy)"], "adds_to_formation_energy_eV": 2.58}, "unpaired_electrons": {"+2": 0, "+1": 1, "0": 0}, "capture_of_a_carrier": {"charge_before": 2, "captures": "electron", "zero_phonon_line_eV": 1.78, "relaxation_energy_eV": 0.65, "mean_phonon_energy_meV": 25, "huang_rhys_factor": 25.9, "classical_barrier_to_nonradiative_capture_eV": 0.49, "emission_peak_if_radiative_eV": 1.13, "emission_width_at_300_K_eV": 0.45}}, "structure": {"cell": {"a": 8.256, "b": 6.879, "c": 6.849, "beta": 99.44}, "sites": [["Dy", "4e", 0.0763, 0.1434, 0.3218], ["Dy", "4e", 0.3613, 0.5539, 0.2497], ["O", "4e", 0.1166, 0.0871, 0.6498], ["S", "4e", 0.1801, 0.6344, 0.5754], ["S", "4e", 0.4236, 0.2229, 0.4697]], "relaxed_in": "r²SCAN", "starting_structure": "a measured one from the Crystallography Open Database"}, "ground_state": {"method": "r²SCAN", "program": "our DFT code", "energy_above_hull_meV_per_atom": 9, "magnetic_order_without_4f_moments": "none"}, "notes_on_the_results": {"notes": ["At a charge of +2, its 4 nearest Dy (at first 2.24 to 2.28 Å away) move about 0.25 Å outwards. At a charge of +1, with one unpaired electron and 81% of the atoms' spin on four Dy, its 4 nearest Dy (at first 2.24 to 2.28 Å away) move about 0.15 Å outwards. At a charge of 0, its 4 nearest Dy (at first 2.24 to 2.28 Å away) move about 0.05 Å outwards.", "These energies put the crystal 9 meV per atom above its competing phases of other formulas, which is within the functional's error, so it is taken as level with them, which narrows the chemical potentials' range or fixes them.", "At a charge of +2 the defect can capture an electron from the conduction-band bottom, which frees 1.78 eV. The atoms then move, by 4.3 amu^½ Å in mass-weighted distance, and give 0.65 eV to phonons, so the emission peaks at 1.13 eV. Of that relaxation, 0.20 eV is the correction for the cell's size, mostly for the ions' polarisation beyond it. The motion and its forces are only those within the cell. By the forces that set off that motion, the phonons' mean energy is 25 meV, and so the Huang–Rhys factor is 26. That makes the band 0.30 eV wide at half its height in the cold, and 0.45 eV at 300 K. The two states' parabolas cross 0.49 eV up, which is the classical barrier to capture without light. Any error in HSE06's gap passes into these energies. Stiff modes rule the phonons' mean energy, so the Huang–Rhys factor is a lower bound. In our tests in GaN, this method's emission peaks were 0.15 to 0.9 eV too low.", "No run was made at a negative charge, since the search stops where PBEsol shows no level of the defect's own for more electrons, so such a state isn't ruled out.", "O₂ is taken as no richer than at 1000 K and 1 bar, and all else is at 0 K. With the Fermi level less than 1.42 eV above the valence-band top its energy is below zero, so it would form until it had pushed the Fermi level back.", "HSE06 often makes so wide a gap too narrow, by a few tenths of an eV or, in the widest, by over 2 eV, so levels may lie further from one edge or both than is given, and one just inside the true gap may be missed. The edges' error also passes into the formation energies of charged states, and of those with a shallow or localised carrier."]}, "run_times": {"this_property": ["Our DFT code, r²SCAN single point (20 atoms, 30 k-points): 12 s on 4 vCPUs (AMD EPYC).", "Our DFT code, HSE06 single point with band energies (20 atoms, 30 k-points, bands at 1 k-point): 2.5 min on 16 vCPUs (AMD EPYC).", "Our DFT code, r²SCAN single point with band energies (20 atoms, 54 k-points, bands at 4 k-points): 19 s on 4 vCPUs (AMD EPYC).", "Our DFT code, r²SCAN DFPT Γ-point phonons, permittivity and Born charges with their ground state (20 atoms, 30 k-points, 288-point k-mesh for the field's response in a reduced basis): 11 min on 16 vCPUs (AMD EPYC).", "pydefect, finite-size charge corrections, 8 runs: 2 to 3 s each on 4 vCPUs (Intel Xeon), summing to 19 s.", "Its runs, timed or not, include those on the perfect crystal, and any on an element, but not those behind its hull of competing phases."]}}